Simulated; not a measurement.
{"material": "Sc on AlGaN₂(10-10)", "family": "contacts to nitride semiconductors", "design": {"semiconductor": "AlGaN2", "face": "(10-10)", "contact": "Sc"}, "name": "Sc on AlGaN₂(10-10)", "semiconductor": "AlGaN2", "semiconductor_face": "(10-10)", "contact": "Sc", "contact_structure": "hcp", "contact_space_group": "P6_3/mmc", "spin": "none, so any magnetic order is left out", "terminating_element": null, "segregated_element": null, "method": "Periodic cells of alternating semiconductor and contact, each with two interfaces and its own orientation of the contact, which takes the strain. The learned potential PET-MAD chose each cell's endings and arrangement. Our DFT code then relaxed all but the semiconductor's middle in r²SCAN (PAW, 480 eV). A barrier joins r²SCAN's Fermi level to the bulk's HSE06 band edges through the electrostatic potential in that middle, with spin–orbit coupling in the valence edge. It is the named face's, and the interface energy is the mean of that face's and the opposite one's. The interface energy is against the bulk semiconductor and the strained contact, whose strain energy is the learned potential's, at the chemical potentials given, which are in the middle of any range that is left free, and against the pure element for any added atoms. That with no reservoir has each cell at the potentials that favour it least, of those that the two crystals allow with the difference between the two mixed elements held as given. A relaxation has settled once its forces are under 0.12 eV/Å and the next step promises under 0.03 eV, or once they are under 0.35 eV/Å and two steps have gained under 0.03 eV.", "check_against_measurements": {"summary": "This method failed its comparison with measurements on such contacts. Against published electron barriers of 13 contacts on GaN and AlN, it was 1.16 eV off (root mean square), though studies of n-type and p-type layers differ by more than that among themselves. Within one study, the difference between two contacts was 1.00 eV off, which is worse than the 0.42 eV of predicting none. AlGaN₂, BN, most compounds and interface energies are unchecked. That comparison came before the search was made to favour stoichiometric faces, and a rerun of most of its cases was still worse than predicting none. The calculated gaps of GaN and AlN are 3.15 and 5.61 eV, against a measured 3.43 (Liu et al., MRS Proceedings) and 6.02 (Physical Review B 82, 075208, 2010). So these values are this method's, and aren't known to be a real contact's.", "properties": {}}, "notes": ["this face is nonpolar, but the ordered crystal's two sides differ, so the barrier is one side's, and is rough, as the potential's slope in the semiconductor's middle is followed in a straight line to the face", "every interface is clean and at 0 K; the search lets the outer 3 to 4 Å of each crystal mix, which for a reactive metal can take up most or all of the contact, as that may be only 11 Å thick", "the search is short and can miss the lowest arrangement, and the barriers have no image lowering or band bending", "the k-mesh is shifted to leave out the zone's centre, so states at a band's very edge aren't sampled; a negative barrier means that the Fermi level lies in the band, and its size is rough", "VASP supplied the band edges' small steps from the k-mesh to the true extrema, and the spin–orbit shift", "the two mixed elements' chemical potentials differ as the energies of formation of AlN and GaN do, or as nearly as the contact allows", "in choosing the cells, any more or less N than a stoichiometric face has was priced at whichever end of the semiconductor's range of chemical potentials favours it least", "AlGaN₂ is an ordered crystal, which stands for the alloy with equal parts"], "caution": "Some of these results are doubtful; see the notes after them.", "electron_barrier_eV": 1.39, "hole_barrier_eV": 2.8, "hse06_band_gap_eV": 4.18, "interface_energy_J_per_m2": -4.48, "interface_energy_with_no_reservoir_J_per_m2": -3.68, "values_are": "means over the cells", "cells_without_a_result": 0, "barrier_standard_error_eV": 0.27, "barrier_standard_error_is": "from the 0.27 eV by which such a contact's cells usually scatter", "chemical_potentials_against_the_elements_eV": {"Al": -2.6, "Ga": -0.65, "N": -0.65, "Sc": 0.0}, "cells": [{"contact_face": "(10-10)", "contact_strains_percent": [-1.7, -5.5], "area_angstrom2": 32.1, "formula": "Al14Ga17N36Sc17", "electron_barrier_eV": 1.39, "hole_barrier_eV": 2.8, "interface_energy_J_per_m2": -4.48, "rough_electron_barrier_at_the_opposite_face_eV": 1.65, "k_mesh": [6, 6, 1], "largest_force_eV_per_angstrom": 0.161, "relaxation_settled": false, "thickest_mixed_layer_angstrom": 3.7, "contact_atoms": 17, "contact_atoms_over_3.6_angstrom_from_the_semiconductors": 2, "structure_from_the_learned_potential": {"lattice_angstrom": [[3.145, 5.098, 0.0], [-3.145, 5.098, 0.0], [2.041, -0.709, 34.484]], "species": ["N", "Sc", "Sc", "Sc", "N", "N", "Sc", "Ga", "Sc", "Sc", "Ga", "N", "N", "Ga", "Al", "N", "Al", "N", "N", "N", "Ga", "Ga", "Al", "N", "Al", "N", "Ga", "N", "Ga", "N", "Al", "N", "Al", "N", "Ga", "N", "Ga", "N", "Al", "N", "Al", "N", "Ga", "N", "Ga", "N", "Al", "N", "Al", "N", "Ga", "N", "Ga", "N", "Al", "N", "Al", "N", "Ga", "N", "Ga", "N", "Al", "N", "N", "Al", "N", "N", "Ga", "Ga", "Sc", "N", "Sc", "Sc", "N", "N", "Sc", "Sc", "Sc", "Sc", "Sc", "Sc", "Sc", "Sc"], "cartesian_positions_angstrom": [[-0.485, 8.698, -15.274], [-0.767, 6.542, -14.865], [-0.351, 0.837, -14.808], [0.693, 4.125, -14.554], [0.962, 6.121, -13.777], [-1.91, 5.365, -13.459], [-2.112, 3.26, -13.527], [0.353, 2.877, -12.386], [-0.126, 5.584, -11.84], [-0.041, 0.216, -11.511], [1.47, 7.714, -10.545], [1.454, 5.748, -10.415], [-1.583, 5.687, -10.339], [-1.48, 7.637, -10.394], [1.546, 5.148, -8.637], [-1.563, 3.202, -8.685], [-1.568, 5.094, -8.59], [1.588, 3.24, -8.636], [-0.01, 0.579, -7.713], [-0.007, 5.685, -7.694], [-0.001, 2.533, -7.734], [0.017, 7.64, -7.714], [0.002, 5.105, -5.886], [-0.0, 3.209, -5.925], [-0.003, 0.013, -5.893], [0.003, 8.313, -5.915], [-1.573, 2.55, -4.994], [1.573, 5.681, -4.994], [1.573, 2.55, -4.994], [-1.573, 5.681, -4.994], [1.573, 5.109, -3.178], [1.573, 3.217, -3.178], [-1.573, 5.109, -3.178], [-1.573, 3.217, -3.178], [0.0, 2.55, -2.27], [0.0, 0.584, -2.27], [0.0, 7.647, -2.27], [0.0, 5.681, -2.27], [0.0, 0.012, -0.454], [0.0, 8.314, -0.454], [0.0, 5.109, -0.454], [0.0, 3.217, -0.454], [1.573, 2.55, 0.454], [-1.573, 5.681, 0.454], [-1.573, 2.55, 0.454], [1.573, 5.681, 0.454], [-1.573, 5.109, 2.27], [-1.573, 3.217, 2.27], [1.573, 5.109, 2.27], [1.573, 3.217, 2.27], [0.0, 7.647, 3.178], [0.0, 5.681, 3.178], [0.0, 2.55, 3.178], [0.0, 0.584, 3.178], [0.0, 5.109, 4.994], [0.0, 3.217, 4.994], [0.0, 0.012, 4.994], [0.0, 8.314, 4.994], [-1.578, 2.526, 5.92], [1.576, 5.663, 5.944], [1.573, 2.592, 5.917], [-1.571, 5.72, 5.823], [-1.581, 5.119, 7.542], [1.551, 3.202, 7.773], [-1.591, 3.216, 7.775], [1.593, 5.095, 7.804], [-0.045, 5.664, 8.605], [0.098, 0.534, 8.621], [-0.007, 2.463, 8.651], [-0.055, 7.668, 8.776], [-1.342, 4.85, 10.094], [-0.323, 3.029, 10.551], [1.296, 7.044, 11.266], [1.444, 2.758, 11.594], [-1.377, 5.802, 11.912], [0.242, 7.849, 13.049], [-2.887, 4.954, 13.101], [0.078, 5.508, 13.411], [-1.298, 7.895, 14.631], [-1.308, 2.651, 14.539], [-1.45, 5.305, 16.249], [1.742, 5.175, 16.384], [0.111, 2.84, 17.769], [0.285, 7.709, 17.328]]}, "structure_relaxed_in_r2scan": {"lattice_angstrom": [[3.145, 5.098, 0.0], [-3.145, 5.098, 0.0], [2.387, -1.912, 34.106]], "species": ["N", "Sc", "Sc", "Sc", "N", "N", "Sc", "Ga", "Sc", "Sc", "Ga", "N", "N", "Ga", "Al", "N", "Al", "N", "N", "N", "Ga", "Ga", "Al", "N", "Al", "N", "Ga", "N", "Ga", "N", "Al", "N", "Al", "N", "Ga", "N", "Ga", "N", "Al", "N", "Al", "N", "Ga", "N", "Ga", "N", "Al", "N", "Al", "N", "Ga", "N", "Ga", "N", "Al", "N", "Al", "N", "Ga", "N", "Ga", "N", "Al", "N", "N", "Al", "N", "N", "Ga", "Ga", "Sc", "N", "Sc", "Sc", "N", "N", "Sc", "Sc", "Sc", "Sc", "Sc", "Sc", "Sc", "Sc"], "cartesian_positions_angstrom": [[-1.924, 8.662, -15.298], [-1.858, 6.468, -15.391], [-1.626, 0.693, -14.789], [-0.779, 4.033, -14.39], [-0.286, 6.182, -13.846], [-2.791, 4.732, -14.363], [-3.864, 3.113, -13.457], [-0.044, 2.898, -12.253], [0.105, 5.536, -11.677], [0.129, 0.342, -11.592], [1.471, 7.715, -10.471], [1.665, 5.708, -10.374], [-1.46, 5.709, -10.363], [-1.358, 7.711, -10.507], [1.606, 5.113, -8.612], [-1.562, 3.224, -8.638], [-1.534, 5.118, -8.602], [1.602, 3.217, -8.663], [0.031, 0.586, -7.698], [0.034, 5.684, -7.692], [0.025, 2.538, -7.756], [0.017, 7.642, -7.717], [0.005, 5.102, -5.894], [0.003, 3.206, -5.922], [0.004, 0.014, -5.896], [0.0, 8.313, -5.903], [-1.573, 2.55, -4.994], [1.573, 5.681, -4.994], [1.573, 2.55, -4.994], [-1.573, 5.681, -4.994], [1.573, 5.109, -3.178], [1.573, 3.217, -3.178], [-1.573, 5.109, -3.178], [-1.573, 3.217, -3.178], [0.0, 2.55, -2.27], [0.0, 0.584, -2.27], [0.0, 7.647, -2.27], [0.0, 5.681, -2.27], [0.0, 0.012, -0.454], [0.0, 8.314, -0.454], [0.0, 5.109, -0.454], [0.0, 3.217, -0.454], [1.573, 2.55, 0.454], [-1.573, 5.681, 0.454], [-1.573, 2.55, 0.454], [1.573, 5.681, 0.454], [-1.573, 5.109, 2.27], [-1.573, 3.217, 2.27], [1.573, 5.109, 2.27], [1.573, 3.217, 2.27], [0.0, 7.647, 3.178], [0.0, 5.681, 3.178], [0.0, 2.55, 3.178], [0.0, 0.584, 3.178], [0.0, 5.109, 4.994], [0.0, 3.217, 4.994], [0.0, 0.012, 4.994], [0.0, 8.314, 4.994], [-1.568, 2.534, 5.925], [1.571, 5.673, 5.95], [1.574, 2.59, 5.906], [-1.577, 5.725, 5.816], [-1.576, 5.186, 7.564], [1.604, 3.197, 7.74], [-1.525, 3.26, 7.759], [1.56, 5.088, 7.84], [-0.101, 5.636, 8.634], [0.054, 0.567, 8.653], [0.064, 2.509, 8.661], [0.05, 7.598, 8.685], [-1.643, 4.397, 10.02], [0.006, 3.075, 10.615], [2.36, 6.403, 11.446], [2.051, 2.211, 11.075], [-1.869, 5.381, 11.845], [0.499, 6.755, 12.599], [-2.853, 3.828, 13.094], [0.196, 4.432, 12.387], [-1.515, 6.504, 13.824], [-1.57, 1.444, 14.511], [-2.607, 4.577, 16.116], [0.442, 3.796, 15.576], [-0.738, 1.865, 17.762], [-0.55, 6.845, 16.891]]}}], "notes_on_the_results": {"notes": ["in cell 1 one or more of the contact's atoms have at least four N neighbours, as in their nitride, which the mixed layer's thickness can miss; the barrier is that of this reacted interface", "in cell 1 the two interfaces together hold much more N than the semiconductor's formula gives, as the search could add and remove atoms; a real contact with less N to draw on could have another barrier", "the relaxation of cell 1 stopped before it had settled, so those values aren't a fully relaxed interface's", "in its cell the two crystals have mixed, so the interface isn't abrupt: the barrier there is that of the mixed layer found, and not of the contact's own crystal and face, and the interface energy includes the heat of that reaction, as far as this thin cell and short search let it go", "the search could add or remove atoms at the chemical potentials given, as if from a reservoir, and the interface energy includes what that gained; had the two crystals been their only source, with pure elements left over or the alloy's proportions shifted, the same cells would give −3.68 J/m², or less if those elements reacted in turn", "in cell 1 the thin contact has sheared, changed its structure or lost its order, as most atoms in its middle have left its crystal's sites, and the interface energy includes what that gained"]}, "run_times": ["structure search with the learned potential PET-MAD, 2 runs (84 to 193 atoms): 576 to 932 s each on 16 vCPUs (AMD EPYC).", "r²SCAN relaxation in our DFT code (84 atoms): 1,780 s on 16 vCPUs (Intel Xeon).", "r²SCAN single point in our DFT code (84 atoms): 435 s on 16 vCPUs (Intel Xeon)."]}